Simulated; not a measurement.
{"material": "amorphous SiO₂/largely crystalline HfO₂ with an oxide layer of 75% Tb and 25% P", "family": "dipole layers between amorphous silica and largely crystalline hafnia", "design": {"dopant": "Tb", "codopant": "P", "share": 25}, "added_cations_1e14_per_cm2": {"P": 1.81, "Tb": 5.44}, "method": "Learned potentials made this structure. NEP89 quenched the two films, and PET-MAD relaxed them, and then, with every mass set to 25 u, melted the middle of the stack at 5000 K, held it at 3200 K for 4.5 ps, cooled it to 1400 K in 9 ps and then to 100 K, and relaxed it. r²SCAN in our DFT code at 500 eV (PAW, Γ point, dipole correction) then relaxed it for up to 12 steps, towards 0.12 eV/Å. Atoms tagged 0 stayed where the potentials put them, and those tagged 2 moved as one body. The undoped stacks' and crystalline oxides' values were calculated beforehand in our DFT code, with the same PAW files. A threshold shift is the vacuum step of a blank, which is the same stack with a layer of HfO₂, less this stack's. The learned potential is poor for open 4f shells, so it melted Y in place of Tb, and only the DFT relaxation tells the two apart. There Tb is trivalent, with its 4f electrons held in the core, so their levels are left out of the gap. In trials with P alone, no chain of bonds joined the silica to the hafnia in 3 of 16 cells. The shift of such a cell is that of two separate faces with the oxide between them, and not of a bonded gate stack.", "check_against_measurements": "This method missed its check: for six elements, differences between mean shifts were 0.32 V off, where 0.25 was allowed and predicting no change gives 0.44. That supports a large change's direction, and not its size. The other quantities are unchecked. No measured shift was compared for P. No measured shift was compared for Tb.", "limits": "There is no silicon channel, gate metal or fixed charge, and the layer was put at the interface by hand. The potentials have no explicit long-range electrostatics. PET-MAD's energies favour large dipoles more than r²SCAN's do, so it probably exaggerates differences between layers. The slab's free faces can set its gap. The melt's height is fixed by an assumed volume for each oxide, which the added thickness mostly repeats.", "note": "This is one small glass. Its step scatters from glass to glass by 0.6 to 1.2 V, depending on the layer, so only the mean of many is a prediction. A state's shares are as our DFT code divides it among the atoms, and another division would give other shares.", "caution": "Some of these results are doubtful; see the notes after them.", "zero_of_the_shifts": "The blank only adds HfO₂ to HfO₂, which should shift nothing, yet its vacuum step lies 0.26 ± 0.05 V from that of the stack with no layer, for an unknown cause. So the zero of these shifts is unsure by about that much, and those from the blank were mostly more negative than the measured ones.", "threshold_shift_of_all_cells_V": {"mean": -0.314, "standard_error": 0.079, "cells": 126, "mean_from_the_stack_with_no_layer": -0.048}, "r2SCAN": {"vacuum_step_hafnia_less_silica_eV": -2.335, "slab_gap_eV": 3.728, "highest_filled_state_shares": {"O": 0.95, "Si": 0.04, "Hf": 0.0, "Tb": 0.01, "P": 0.0}, "lowest_empty_state_shares": {"O": 0.4, "Si": 0.0, "Hf": 0.6, "Tb": 0.0, "P": 0.0}, "threshold_shift_V": 0.51, "largest_force_left_eV_per_angstrom": 0.105, "dopants": {"P": {"effective_coordination_number": 3.98, "oxygen_bond_angstrom": 1.543, "share_of_its_oxygens_on_Si": 0.12, "share_of_its_oxygens_on_Hf": 0.62}, "Tb": {"effective_coordination_number": 4.98, "oxygen_bond_angstrom": 2.269, "share_of_its_oxygens_on_Si": 0.24, "share_of_its_oxygens_on_Hf": 0.69}}, "Si_O_Si_bridges": 44, "oxygens_on_one_Si": 8, "O_O_bonds": 0}, "structure_from_the_learned_potentials": {"cell_angstrom": [10.5, 10.5, 29.0], "elements": "O Si O O O O O O Si Si O O O Si O O O Si O O Si O O O Si Si O Si Si Si Si O O O O O O Si Si O Si O Si O O O O O Si Si O O O Si O O O Si O O Si O Si O O Si Si O O O O O Hf O O O Hf O O O O O O O O O Hf O Hf O O O O O O O Hf O O O O O Hf O Hf O O O Hf O Hf Hf Hf O O O Hf O Hf Hf O O O Hf Hf O Hf O Hf O O Hf O O O Hf O Hf Hf Hf O Hf O O O O O Tb O Tb Tb O O P Tb O O Tb O O Tb P O O O O", "tags": "1100001100011111010100011011000110001000100101011100010010010101011010002121112222112222121221221112211112122222121211112112212221221111121221111111111111111111111111", "positions_angstrom": [[9.581, 3.805, 11.877], [0.806, 1.175, 9.138], [7.84, 9.416, 5.478], [8.157, 5.403, 7.268], [1.144, 0.239, 5.725], [3.814, 4.537, 5.466], [6.404, 8.749, 10.104], [6.757, 0.836, 9.5], [5.002, 1.686, 6.0], [2.759, 5.348, 6.428], [5.724, 2.92, 5.255], [3.449, 1.836, 11.331], [4.338, 10.309, 9.771], [3.166, 0.264, 10.871], [7.324, 4.95, 11.496], [5.874, 6.927, 12.015], [7.448, 3.324, 8.776], [8.918, 5.075, 11.161], [1.737, 1.59, 7.847], [3.006, 9.87, 12.178], [8.158, 5.497, 5.64], [0.932, 2.723, 5.527], [3.029, 6.828, 5.847], [9.236, 5.071, 9.587], [9.677, 8.068, 11.561], [9.995, 9.21, 8.531], [9.839, 8.51, 9.989], [0.478, 2.967, 11.705], [6.322, 9.556, 6.044], [4.019, 7.942, 6.462], [8.679, 4.283, 8.318], [5.384, 5.724, 9.769], [9.574, 6.411, 11.776], [1.177, 5.092, 6.327], [6.14, 9.698, 7.662], [0.122, 8.522, 5.482], [0.11, 1.598, 12.603], [4.744, 5.787, 8.324], [5.435, 4.437, 5.709], [9.903, 0.354, 8.58], [5.779, 5.459, 11.311], [5.652, 0.36, 5.384], [0.051, 3.935, 6.105], [4.695, 4.409, 11.95], [9.838, 3.474, 7.5], [5.304, 2.938, 10.003], [8.956, 8.503, 7.518], [1.75, 0.22, 10.043], [5.642, 9.06, 14.213], [6.248, 2.256, 8.906], [4.578, 7.365, 7.899], [5.369, 8.294, 5.63], [9.338, 4.465, 5.151], [6.572, 8.391, 11.664], [8.583, 6.984, 5.24], [2.973, 9.179, 6.372], [0.498, 2.448, 10.143], [1.333, 9.26, 6.329], [5.412, 1.902, 7.546], [1.639, 3.762, 12.461], [9.041, 8.372, 5.896], [5.844, 9.443, 12.64], [1.845, 1.586, 6.227], [8.142, 8.419, 12.024], [5.596, 4.886, 7.271], [4.78, 2.759, 11.534], [5.85, 10.001, 9.238], [3.397, 1.702, 5.818], [0.279, 8.619, 12.537], [3.217, 5.222, 8.011], [0.969, 8.95, 7.885], [6.674, 5.241, 5.01], [6.452, 7.736, 23.563], [6.442, 4.351, 14.705], [10.409, 5.997, 23.937], [1.202, 2.426, 20.143], [10.185, 0.815, 19.762], [8.605, 0.714, 18.426], [2.35, 9.493, 23.984], [5.155, 9.485, 23.933], [2.669, 4.238, 22.16], [10.45, 4.249, 21.973], [3.994, 7.592, 18.134], [6.586, 9.482, 20.472], [2.351, 5.988, 23.978], [7.925, 0.739, 22.172], [6.451, 0.736, 23.56], [7.597, 9.49, 23.99], [0.17, 4.206, 19.875], [10.456, 0.74, 21.976], [3.953, 5.438, 15.971], [10.401, 2.501, 23.927], [2.675, 0.738, 22.169], [6.83, 4.576, 18.789], [5.206, 7.73, 21.975], [7.928, 7.743, 22.179], [5.714, 4.559, 16.548], [6.437, 2.27, 19.736], [9.262, 7.878, 18.26], [5.198, 4.235, 21.967], [2.345, 2.492, 23.979], [0.446, 2.695, 14.908], [5.431, 0.511, 19.769], [9.405, 5.925, 20.202], [2.962, 5.874, 17.742], [10.458, 7.754, 21.984], [6.696, 2.708, 16.806], [7.922, 4.244, 22.167], [3.789, 5.987, 22.45], [7.592, 2.49, 23.978], [9.04, 5.993, 22.463], [1.201, 4.242, 23.556], [1.702, 1.333, 16.12], [5.204, 0.732, 21.972], [6.777, 7.973, 14.638], [5.154, 5.981, 23.929], [5.152, 7.838, 19.85], [6.082, 9.854, 18.124], [7.85, 9.21, 18.902], [8.361, 6.041, 18.237], [5.15, 2.488, 23.926], [1.54, 5.585, 19.314], [9.281, 9.526, 20.34], [1.207, 7.743, 23.567], [1.202, 0.742, 23.561], [4.181, 4.278, 18.19], [3.791, 9.489, 22.455], [7.597, 5.986, 23.988], [9.035, 2.493, 22.453], [6.918, 7.3, 19.098], [10.407, 9.501, 23.947], [3.786, 2.489, 22.449], [3.975, 2.323, 20.347], [3.912, 0.721, 18.205], [3.944, 9.608, 20.319], [7.892, 2.701, 18.428], [9.385, 4.159, 18.218], [6.447, 4.237, 23.555], [2.513, 0.958, 19.553], [9.044, 9.493, 22.467], [2.676, 7.741, 22.172], [5.184, 4.027, 19.871], [1.262, 9.913, 19.828], [3.09, 2.574, 15.525], [1.201, 6.815, 14.718], [7.071, 6.007, 16.652], [4.173, 8.497, 14.625], [7.748, 6.179, 14.576], [9.153, 2.565, 20.279], [0.436, 7.79, 19.699], [4.359, 9.495, 16.709], [9.634, 6.262, 16.134], [5.798, 10.424, 15.133], [10.212, 1.571, 14.102], [2.371, 4.271, 14.481], [1.037, 1.23, 18.013], [0.388, 0.313, 14.702], [1.984, 9.025, 13.827], [1.275, 7.298, 17.232], [4.4, 5.97, 20.307], [6.58, 1.957, 14.541], [0.675, 6.415, 16.096], [1.361, 5.03, 16.436], [8.722, 1.638, 14.293], [2.485, 10.093, 15.866], [5.728, 2.123, 12.64]]}, "structure_after_r2SCAN": {"cell_angstrom": [10.5, 10.5, 29.0], "elements": "O Si O O O O O O Si Si O O O Si O O O Si O O Si O O O Si Si O Si Si Si Si O O O O O O Si Si O Si O Si O O O O O Si Si O O O Si O O O Si O O Si O Si O O Si Si O O O O O Hf O O O Hf O O O O O O O O O Hf O Hf O O O O O O O Hf O O O O O Hf O Hf O O O Hf O Hf Hf Hf O O O Hf O Hf Hf O O O Hf Hf O Hf O Hf O O Hf O O O Hf O Hf Hf Hf O Hf O O O O O Tb O Tb Tb O O P Tb O O Tb O O Tb P O O O O", "tags": "1100001100011111010100011011000110001000100101011100010010010101011010002121112222112222121221221112211112122222121211112112212221221111121221111111111111111111111111", "positions_angstrom": [[9.567, 3.807, 11.856], [0.776, 1.189, 9.098], [7.84, 9.416, 5.478], [8.157, 5.403, 7.268], [1.144, 0.239, 5.725], [3.814, 4.537, 5.466], [6.326, 8.69, 10.012], [6.688, 0.843, 9.537], [5.002, 1.686, 6.0], [2.759, 5.348, 6.428], [5.724, 2.92, 5.255], [3.357, 1.848, 11.209], [4.274, 10.302, 9.696], [3.113, 0.263, 10.789], [7.243, 4.757, 11.424], [6.031, 6.853, 12.019], [7.448, 3.324, 8.776], [8.824, 5.023, 11.142], [1.737, 1.59, 7.847], [2.974, 9.869, 12.092], [8.158, 5.497, 5.64], [0.932, 2.723, 5.527], [3.029, 6.828, 5.847], [9.218, 5.091, 9.592], [9.582, 8.063, 11.518], [9.995, 9.21, 8.531], [9.823, 8.445, 9.954], [0.461, 2.991, 11.568], [6.322, 9.556, 6.044], [4.019, 7.942, 6.462], [8.679, 4.283, 8.318], [5.359, 5.764, 9.78], [9.262, 6.419, 11.845], [1.177, 5.092, 6.327], [6.14, 9.698, 7.662], [0.122, 8.522, 5.482], [0.141, 1.588, 12.413], [4.744, 5.787, 8.324], [5.435, 4.437, 5.709], [9.903, 0.354, 8.58], [5.75, 5.4, 11.289], [5.652, 0.36, 5.384], [0.051, 3.935, 6.105], [4.593, 4.41, 11.906], [9.838, 3.474, 7.5], [5.229, 3.008, 9.906], [8.956, 8.503, 7.518], [1.674, 0.22, 10.019], [5.576, 9.057, 14.041], [6.233, 2.267, 8.896], [4.578, 7.365, 7.899], [5.369, 8.294, 5.63], [9.338, 4.465, 5.151], [6.544, 8.388, 11.566], [8.583, 6.984, 5.24], [2.973, 9.179, 6.372], [0.443, 2.506, 10.014], [1.333, 9.26, 6.329], [5.412, 1.902, 7.546], [1.64, 3.809, 12.24], [9.041, 8.372, 5.896], [5.718, 9.418, 12.466], [1.845, 1.586, 6.227], [8.095, 8.592, 11.933], [5.596, 4.886, 7.271], [4.679, 2.77, 11.412], [5.8, 10.004, 9.213], [3.397, 1.702, 5.818], [0.208, 8.525, 12.496], [3.217, 5.222, 8.011], [0.969, 8.95, 7.885], [6.674, 5.241, 5.01], [6.421, 7.747, 23.215], [6.364, 4.366, 14.379], [10.377, 6.008, 23.588], [1.176, 2.459, 19.831], [10.155, 0.824, 19.41], [8.584, 0.74, 18.077], [2.319, 9.505, 23.635], [5.124, 9.496, 23.584], [2.637, 4.249, 21.811], [10.418, 4.26, 21.625], [3.939, 7.611, 17.853], [6.562, 9.494, 20.127], [2.32, 5.999, 23.629], [7.893, 0.75, 21.824], [6.419, 0.748, 23.211], [7.565, 9.501, 23.641], [0.136, 4.224, 19.536], [10.424, 0.752, 21.628], [3.935, 5.509, 15.694], [10.369, 2.512, 23.579], [2.643, 0.75, 21.82], [6.821, 4.598, 18.496], [5.174, 7.742, 21.626], [7.896, 7.754, 21.83], [5.685, 4.582, 16.209], [6.418, 2.286, 19.408], [9.222, 7.883, 17.904], [5.167, 4.246, 21.618], [2.313, 2.504, 23.63], [0.373, 2.694, 14.692], [5.409, 0.54, 19.434], [9.363, 5.936, 19.87], [2.95, 5.872, 17.474], [10.426, 7.766, 21.635], [6.67, 2.741, 16.507], [7.89, 4.256, 21.818], [3.758, 5.999, 22.102], [7.56, 2.501, 23.63], [9.008, 6.004, 22.114], [1.17, 4.253, 23.208], [1.689, 1.401, 15.849], [5.173, 0.743, 21.623], [6.759, 8.039, 14.47], [5.122, 5.992, 23.58], [5.127, 7.852, 19.519], [6.065, 9.921, 17.796], [7.817, 9.229, 18.545], [8.321, 6.05, 17.9], [5.118, 2.5, 23.577], [1.505, 5.609, 19.03], [9.244, 9.534, 19.985], [1.175, 7.754, 23.218], [1.17, 0.753, 23.213], [4.164, 4.272, 17.867], [3.759, 9.5, 22.107], [7.565, 5.997, 23.639], [9.003, 2.505, 22.105], [6.864, 7.326, 18.72], [10.375, 9.512, 23.599], [3.754, 2.5, 22.1], [3.956, 2.34, 20.018], [3.875, 0.779, 17.908], [3.919, 9.625, 19.981], [7.875, 2.722, 18.102], [9.362, 4.168, 17.881], [6.415, 4.249, 23.206], [2.479, 0.976, 19.258], [9.012, 9.505, 22.119], [2.644, 7.752, 21.823], [5.172, 4.031, 19.533], [1.229, 9.919, 19.505], [3.087, 2.632, 15.265], [1.281, 6.648, 14.434], [7.081, 5.978, 16.303], [4.134, 8.443, 14.456], [7.694, 6.22, 14.175], [9.125, 2.575, 19.939], [0.402, 7.8, 19.344], [4.286, 9.49, 16.491], [9.642, 6.23, 15.776], [5.702, 10.437, 14.921], [10.18, 1.546, 13.89], [2.422, 4.372, 14.203], [0.997, 1.252, 17.728], [0.35, 0.302, 14.506], [1.955, 8.98, 13.708], [1.248, 7.296, 16.897], [4.362, 5.977, 19.958], [6.557, 1.915, 14.319], [0.674, 6.344, 15.806], [1.347, 4.979, 16.231], [8.685, 1.573, 14.027], [2.448, 10.152, 15.625], [5.655, 2.086, 12.445]]}, "notes_on_the_results": {"known_limit": "Where our DFT code holds a lanthanide's 4f shell in the core, it uses pslibrary's PAW files with an added f projector. That projector was set by agreement with VASP, so a repeat in VASP isn't wholly independent. "}, "run_times": ["melt and quench of 2 cells with the learned potential PET-MAD, 64 runs (166 atoms): 2,420 to 5,360 s each on 4 vCPUs (AMD EPYC, Intel Xeon).", "r²SCAN relaxation in our DFT code, 128 runs (166 atoms): 146 to 1,028 s each on 16 vCPUs (AMD EPYC, Intel Xeon).", "HSE06 single point in our DFT code, 4 runs (166 atoms): 544 to 955 s each on 16 vCPUs (AMD EPYC, Intel Xeon)."]}